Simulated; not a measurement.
{"film": "amorphous In–Zn oxide (In:Zn = 1:1)", "defect": "a proton", "series": "Protons in whole cells of amorphous In–Ga–Zn oxides, from film to film", "method": "Plane-wave PAW DFT in our DFT code, at the one k-point (¼, ¼, ¼) and at the film's own fixed lattice. r²SCAN found the structures, with the middle of a smooth cutoff at 330 eV in the searches and then at 540 eV. HSE06, DD-PBE0 and HISS are single points at those structures, at 510 eV. DD-PBE0 has 1/ε∞ = 0.248 of exact exchange, by the film's calculated ε∞, and HISS is a double range-separated hybrid. An even number of electrons was relaxed without spin, and then tested for a lower magnetic state in r²SCAN, but not in the hybrids. \"HSE06, relaxed\" has each structure converged again in HSE06. The search alone was at the k-point (½, ½, ½). A site is named by the metals about its O in the perfect film. The proton was relaxed from three starts on every O, and from more on the lower ones, with no anneal of the film. The hydride was relaxed in holes throughout the cell, and again about the lowest. A minimum or a hop wasn't kept if its atoms that move over 0.5 Å are 20 or more, and form a chain across the cell, and so join their own images. A glass can relax for good when it's disturbed. So at low or limiting minima the defect was undone and the film relaxed, and any gain of over 0.05 eV was added back there, and at each minimum that is nearer to that film than to the first. That test can miss a gain, so a low site may still owe some of its depth to one. It can also find a gain that a form hadn't taken, which puts that form too high. At −1, H was also searched throughout the cell as a hydroxyl beside two electrons that metals trap, mostly by drawing two metals together as the O between them made way. That search was at (¼, ¼, ¼), and passed over any form whose undoing left the glass itself lower. Each such form has its own correction for images. It had no hops, so how fast it arises is unknown. Hops between those minima were then tried in rounds, the likeliest to carry the flow first, by nudged elastic bands or from guessed saddles, and each saddle was converged and relaxed down both sides. It gets the lesser of their gains, and lies no lower than either. A converged elastic band also joins its own ends, at its top, and a low one that failed to was run longer, with twice the images. A band can step over a narrow saddle or a gain, or pass through a minimum or a hop that spans the cell, and so may join its ends too low. The search paired only minima whose O lie within 3.5 Å in the perfect film, and tried at most two hops between two O. But the film can shift two O together, so a last stage also allowed pairs whose O lie further apart, and any hop that was guessed to be low. It tried those that were likely to lower the way across, in up to six rounds. The long-range barrier is the top of the lowest way that was found from a site to its own periodic image, over the cell's lowest site, without the zero-point energy. The diffusivity D is that of one defect in equilibrium on the whole periodic network, as the mean of three axes. The search aims at the lowest way in any direction, so D is often that of one channel, which repeats from cell to cell. Rates are from harmonic transition-state theory with quantum modes and no thermal expansion, times Skodje and Truhlar's tunnelling factor for a parabolic barrier. A prefactor is one saddle's rate divided by exp(−barrier/kT), so it includes the zero-point energy, which the barrier leaves out. Every method's rate has r²SCAN's prefactor, in which any other mode within 15 cm⁻¹ of zero counts as 15. The modes are the whole cell's, at the search's settings. A site's share of the time includes its vibrations' free energy, and a rate from the lowest site counts only for that site's share. Only the sites and saddles that matter most were converged at 540 eV, and have their own hybrids and modes. The rest keep the search's energies, moved as those moved on average, though a hybrid can reorder them by a few tenths of an eV. A linear fit of ours, of the hybrids' energies to interatomic distances, then picked any further minima of charge +1 that a hybrid might put under the lowest, and up to three of those were converged too. One was passed over if it lay in another relaxed film, or if its own or a neighbour's undoing showed a gain in r²SCAN, or by that fit one of over half its depth in a hybrid. No value is the fit's. It also picked saddles to converge, where their assumed heights made a hybrid's way across seem too low or too high. A step's free energy is never taken as lower than that of either end. Where unconverged minima more than halved D in that way, the weightiest were converged too. A missed hop would make D too low, and a missed deeper site too high. A real film also has rarer and deeper sites than one cell, and other defects that trap, so fewer defects should move more slowly there. A formation energy has the Fermi level at the same method's conduction edge, with the atoms at rest, counts O from ½O₂ and H from ½H₂, and has Kumagai and Oba's correction for a charge's images, as the mean over the cell's converged structures at that charge. The level is the Fermi level at which the lowest forms that were found at the two charges tie, wherever they lie in the cell. It's counted from that edge, so one in the gap is negative. D at the edge is for the Fermi level at the conduction edge, if the proton freely becomes the cell's lowest hydride or, where that was searched, its lowest hydroxyl beside two trapped electrons, which are assumed not to move. It counts H's own three modes in each. A hydride can in fact hop, which may raise it by several decades where the (+1/−1) level is in the gap, while a lower form at −1 would lower it. In, Ga and Zn count as bonded to O within 2.65, 2.35 and 2.5 Å, and to H within 2.45, 2.2 and 2.25. A bond to O is broken or made if it passes that by 0.15 Å on both sides.", "film's_making": "The film is modelled by 7 cubic, periodic and stoichiometric cells of 162 atoms, with no surface and no hydrogen of their own. A learned potential cooled each from a melt, at 10 K/ps from 1,900 to 700 K, at no pressure. 5 more of this film's cells were dropped for beginning to crystallise. r²SCAN relaxed the cells to zero pressure, though a cube keeps a shear stress of about 1 GPa, and aged them: it put a vacancy (neutral, and +2) or a proton at each O, or a hydride beside each metal atom, relaxed, undid that and relaxed again, and kept any form that was over 0.04 eV lower with no O–O or metal–metal bond. A wider search can still find lower ones. A sputtered or ALD film isn't made so, and its structure may differ.", "known_errors": "In six cells of different compositions, r²SCAN's search went on with more starts at every O and about 70% more hops, but within its limits on which minima it pairs. That moved the barrier by at most 0.04 eV (3%), and D at 300 °C by at most 0.4 of a decade. An anneal by a learned potential, of 32 ps at up to 900 K, then led to a deeper site in two, by 0.12 and 0.18 eV (9 and 15% of the barrier, and about a decade in D), or in all six, by up to 0.5, if changes that span the cell count. In 14 cells the lowest site and the two weightiest saddles were converged again in a cell eight times as large, in r²SCAN at the lower cutoff and with no new search. The heights of 27 saddles moved by 0.12 eV (root mean square; 9% of the mean barrier), and by up to 0.3, while 1 didn't converge. None of those cells was of lowered density. Some of a site's depth in a hybrid may be a gain of the film's that r²SCAN lacks. The remaining tests were of single hops in such films. At the full cutoff and with opposite finite differences, 12 hops' r²SCAN prefactors moved by 0.08 of a decade (root mean square; 20%), but the harmonic approximation itself wasn't tested. At the same structures, 31 r²SCAN barriers differed in VASP by 0.05 eV (root mean square; 6%). Against the RPA at the same structures, 36 barriers of defects with H were on average 12% lower in r²SCAN, and 7 to 8% in HSE06 and DD-PBE0, while HISS's scattered by 12%. For 24 of bare vacancies, the root mean square difference was 5% in HSE06 and DD-PBE0, 10% in r²SCAN and 14% in HISS.", "lab_check": "For H⁺ in crystalline In₂O₃, HSE06's diffusivity at 450 °C was 6 times the measured one, within our bar of 30 times, but its activation energy was 44% (0.21 eV) too high, which misses our bar of 25%. In amorphous InGaZnO₄, HSE06's diffusivity (a geometric mean of eight cells) was off from four measured ones by a factor of 12 (from the logarithms' root mean square), within the bar of 30, being about 12 times too low at 100 °C and 19 times too high at 400. Its activation energy was 54% (0.44 eV) over the slope through those four, which misses the bar of 25%, and the other methods' were 46 to 68% over. The search was widened after the first comparison, in which HSE06 had a factor of 14 and 61%. The four are from one study, by way of a later paper's figure, of films rich in H whose ratio we took to be 1:1:1, and don't lie on one line: deuterium's slope up to 200 °C is 0.89 eV, and H's from 300 °C is 1.29. In crystalline ZnO, where we set no bar as measured slopes disagree, HSE06's diffusivity at 300 °C was about 85 times two measured ones, which traps may lower. Models of films' anneals and transistors' drift that were built on like calculations have missed their tests against measurements.", "cell": {"name": "cell 7", "atoms": "In36 Zn36 O90", "side_Å": 12.81, "film's_density_g/cm³": 6.32, "defects_per_cm³": "5e+20"}, "search": "408 relaxations and 376 tried hops (16 of them in the last stage) gave 343 minima and 291 saddles that were kept. Of those, 3 sites and 14 tops were converged at 540 eV and kept, which in r²SCAN at 300 °C have 98% of the defect's time and 77% of the resistance. The main ones are given.", "lowest_sites": [{"site": "O 146 (In2Zn2)", "hydrogen": [{"nearest_O_Å": 0.993, "next_O_Å": 1.62, "between_those_O_Å": 2.59, "nearest_O's_metals": "Zn at 2.03 Å (4 O), In at 2.27 Å (6 O), In at 2.55 Å (6 O)", "Bader_charge_e": 0.61}], "film's_change": {"furthest_move": "Zn by 0.86 Å", "move_over_0.5_Å": "1 Zn and 1 In", "bonds_broken": "1 In–O and 1 Zn–O", "bonds_made": "1 In–O and 1 Zn–O"}, "over_the_lowest_eV": {"r²SCAN": 0.0, "HSE06": 0.0, "DD-PBE0": 0.0, "HISS": 0.02, "HSE06, relaxed": 0.0}, "share_of_the_defect's_time_in_r²SCAN": {"100 °C": "95%", "400 °C": "81%"}}, {"site": "O 153 (In2Zn)", "hydrogen": [{"nearest_O_Å": 1.016, "next_O_Å": 1.54, "between_those_O_Å": 2.56, "nearest_O's_metals": "Zn at 2.00 Å (4 O), In at 2.17 Å (5 O), In at 2.47 Å (7 O)", "Bader_charge_e": 0.63}], "film's_change": {"furthest_move": "O by 0.57 Å", "move_over_0.5_Å": "1 O"}, "over_the_lowest_eV": {"r²SCAN": 0.07, "HSE06": 0.04, "DD-PBE0": 0.04, "HISS": 0.0, "HSE06, relaxed": 0.04}, "share_of_the_defect's_time_in_r²SCAN": {"100 °C": "4%", "400 °C": "8%"}}], "lowest_way_across_in_r²SCAN": {"steps": 13, "sites": "O 107 (InZn2), O 145 (In2Zn2), O 157 (InZn2), O 130 (In3Zn), O 142 (In2Zn2), O 84 (InZn2), O 107 (InZn2)"}, "limiting_steps": [{"step": "the proton turns on its O", "top": "a saddle", "sites": ["In3Zn"], "H_moves_Å": 2.35, "film's_change": {"furthest_move": "O by 0.40 Å"}, "hydrogen": [{"nearest_O_Å": 0.96, "next_O_Å": 2.66, "between_those_O_Å": 3.07, "nearest_O's_metals": "In at 2.09 Å (5 O), In at 2.12 Å (6 O)", "Bader_charge_e": 0.55}], "atoms_within_3.5_Å_of_the_moving_H_xyz": "H 0.00 0.00 0.00; O -0.45 -0.85 0.00; Zn -0.26 2.15 -0.23; In 0.97 -2.36 -0.30; O -1.41 1.60 -1.58; O 0.08 2.10 1.64; In -2.36 -1.13 0.88; O 2.54 0.52 0.96; In 1.43 0.27 2.64; O 1.47 2.64 -0.98; O 1.25 -2.36 1.81; O 1.21 -2.02 -2.38; O -2.42 0.50 2.28", "imaginary_wavenumber_cm⁻¹": 426, "over_the_lowest_site_eV": {"r²SCAN": 1.14, "HSE06": 1.19, "DD-PBE0": 1.19, "HISS": 1.21, "HSE06, relaxed": 1.2}, "prefactor_from_r²SCAN's_lowest_site_THz": {"100 °C": 9.8, "200 °C": 10.0, "300 °C": 10.0, "400 °C": 11.0}, "share_of_the_network's_resistance_in_r²SCAN": {"100 °C": "40%", "400 °C": "10%"}}, {"step": "the proton turns on its O", "top": "a saddle", "sites": ["In3"], "H_moves_Å": 1.63, "film's_change": {"furthest_move": "O by 0.69 Å", "move_over_0.5_Å": "1 O"}, "hydrogen": [{"nearest_O_Å": 0.987, "next_O_Å": 1.85, "between_those_O_Å": 2.81, "nearest_O's_metals": "In at 2.11 Å (5 O), In at 2.13 Å (5 O)", "Bader_charge_e": 0.58}], "atoms_within_3.5_Å_of_the_moving_H_xyz": "H 0.00 0.00 0.00; O 0.42 0.87 0.18; O -0.74 -1.69 0.16; In 0.35 -1.65 -1.63; In -1.20 1.48 1.42; In 2.31 0.27 0.90; O 1.87 -1.70 0.16; O -0.90 1.00 -2.22; O -2.85 0.32 0.95; In -2.77 1.23 -1.29; In 0.50 -2.93 1.53; In -0.16 2.93 -1.62; In -2.88 -1.75 0.26; O -1.87 2.82 -0.13; O 1.69 -0.75 -2.85", "imaginary_wavenumber_cm⁻¹": 146, "over_the_lowest_site_eV": {"r²SCAN": 1.11, "HSE06": 1.11, "DD-PBE0": 1.11, "HISS": 1.15, "HSE06, relaxed": 1.12}, "prefactor_from_r²SCAN's_lowest_site_THz": {"100 °C": 1.1, "200 °C": 1.2, "300 °C": 1.3, "400 °C": 1.4}, "share_of_the_network's_resistance_in_r²SCAN": {"100 °C": "22%", "400 °C": "10%"}}, {"step": "the proton moves to another O", "top": "a saddle", "sites": ["In4", "In3"], "H_moves_Å": 2.43, "film's_change": {"furthest_move": "O by 0.60 Å", "move_over_0.5_Å": "1 O and 1 In", "bonds_made": "1 In–O"}, "hydrogen": [{"nearest_O_Å": 1.078, "next_O_Å": 1.39, "between_those_O_Å": 2.43, "nearest_O's_metals": "In at 2.16 Å (4 O), In at 2.32 Å (6 O), In at 2.43 Å (6 O)", "Bader_charge_e": 0.6}], "atoms_within_3.5_Å_of_the_moving_H_xyz": "H 0.00 0.00 0.00; O -1.03 -0.31 0.06; O 1.27 0.22 -0.53; In -0.39 0.14 -2.13; In -0.34 -1.78 1.48; In 1.62 2.09 0.41; O -0.06 3.04 -0.29; O 1.81 -2.11 1.40; In 2.95 -1.13 -0.29; O 1.59 1.41 2.36; O -0.40 -2.08 -2.38; In -1.74 2.84 0.95; In -3.46 -0.33 0.02", "imaginary_wavenumber_cm⁻¹": 118, "over_the_lowest_site_eV": {"r²SCAN": 1.28, "HSE06": 1.29, "DD-PBE0": 1.3, "HISS": 1.34}, "prefactor_from_r²SCAN's_lowest_site_THz": {"100 °C": 27.0, "200 °C": 19.0, "300 °C": 15.0, "400 °C": 12.0}, "share_of_the_network's_resistance_in_r²SCAN": {"100 °C": "5%", "400 °C": "12%"}, "notes": ["Here, a run in relaxed HSE06 failed."]}, {"step": "the proton moves to another O", "top": "a saddle", "sites": ["InZn2", "InZn2"], "H_moves_Å": 1.32, "film's_change": {"furthest_move": "O by 0.37 Å"}, "hydrogen": [{"nearest_O_Å": 1.243, "next_O_Å": 1.26, "between_those_O_Å": 2.5, "nearest_O's_metals": "Zn at 1.90 Å (4 O), Zn at 2.00 Å (5 O), In at 2.38 Å (5 O)", "Bader_charge_e": 0.59}], "atoms_within_3.5_Å_of_the_moving_H_xyz": "H 0.00 0.00 0.00; O 0.42 -1.05 -0.53; O -0.56 0.96 0.59; Zn -1.10 -0.59 -1.74; Zn -0.71 -0.36 2.14; Zn 1.51 -1.67 0.89; O 1.25 -0.02 2.20; Zn -2.47 0.84 0.30; O 0.52 0.91 -2.55; O -2.29 0.88 -1.62; O -2.10 -2.09 -0.77; In 1.82 2.07 -1.42; O -1.40 -2.15 2.02; In -0.34 3.22 0.61; In -0.34 -3.23 -1.09; Zn 1.62 1.91 2.37; O 1.82 2.91 0.51", "imaginary_wavenumber_cm⁻¹": 1190, "over_the_lowest_site_eV": {"r²SCAN": 1.15, "HSE06": 1.24, "DD-PBE0": 1.24, "HISS": 1.36, "HSE06, relaxed": 1.26}, "prefactor_from_r²SCAN's_lowest_site_THz": {"100 °C": 390.0, "200 °C": 140.0, "300 °C": 74.0, "400 °C": 50.0}, "share_of_the_network's_resistance_in_r²SCAN": {"100 °C": "2%", "400 °C": "6%"}, "sets_the_barrier_in": ["r²SCAN"]}, {"step": "the proton turns on its O", "top": "a saddle", "sites": ["In2Zn"], "H_moves_Å": 2.21, "film's_change": {"furthest_move": "O by 0.90 Å", "move_over_0.5_Å": "1 O", "bonds_broken": "1 In–O and 1 Zn–O"}, "hydrogen": [{"nearest_O_Å": 0.967, "next_O_Å": 2.33, "between_those_O_Å": 2.93, "nearest_O's_metals": "In at 2.12 Å (6 O), In at 2.16 Å (5 O)", "Bader_charge_e": 0.56}], "atoms_within_3.5_Å_of_the_moving_H_xyz": "H 0.00 0.00 0.00; O 0.78 0.57 -0.03; Zn -1.69 -0.50 1.21; O -0.19 -1.59 1.70; O -2.33 -0.42 -0.53; In 1.92 -0.78 -1.28; O 0.16 -1.65 -1.91; In 0.43 2.65 -0.16; In -2.69 1.52 -1.20; O -2.13 0.62 2.69; O -1.45 0.95 -3.02", "imaginary_wavenumber_cm⁻¹": 362, "over_the_lowest_site_eV": {"r²SCAN": 1.18, "HSE06": 1.15, "DD-PBE0": 1.15, "HISS": 1.1, "HSE06, relaxed": 1.17}, "prefactor_from_r²SCAN's_lowest_site_THz": {"100 °C": 1.3, "200 °C": 1.5, "300 °C": 1.7, "400 °C": 1.8}, "share_of_the_network's_resistance_in_r²SCAN": {"100 °C": "2%", "400 °C": "4%"}, "sets_the_barrier_in": ["HSE06", "DD-PBE0", "HSE06, relaxed"]}, {"step": "the proton moves to another O", "top": "a saddle", "sites": ["In2Zn", "In2Zn"], "H_moves_Å": 1.55, "film's_change": {"furthest_move": "O by 0.59 Å", "move_over_0.5_Å": "1 O", "bonds_made": "1 In–O and 1 Zn–O"}, "hydrogen": [{"nearest_O_Å": 1.197, "next_O_Å": 1.28, "between_those_O_Å": 2.4, "nearest_O's_metals": "Zn at 2.01 Å (4 O), In at 2.11 Å (5 O), In at 2.21 Å (5 O)", "Bader_charge_e": 0.61}], "atoms_within_3.5_Å_of_the_moving_H_xyz": "H 0.00 0.00 0.00; O 0.41 0.75 0.84; O 0.17 -1.01 -0.77; In 2.10 -0.45 0.08; Zn -1.10 0.15 2.03; O -2.35 -0.03 0.58; In -1.31 -0.71 -2.25; O -1.42 1.35 -1.98; In 0.50 2.85 0.87; Zn -0.28 -3.06 -0.94; In -2.64 1.89 -0.15; O -0.26 -1.26 3.05; O 1.07 3.07 -1.19; Zn -2.97 -1.83 0.13", "imaginary_wavenumber_cm⁻¹": 1097, "over_the_lowest_site_eV": {"r²SCAN": 1.09, "HSE06": 1.12, "DD-PBE0": 1.13, "HISS": 1.2, "HSE06, relaxed": 1.12}, "prefactor_from_r²SCAN's_lowest_site_THz": {"100 °C": 610.0, "200 °C": 240.0, "300 °C": 140.0, "400 °C": 96.0}, "share_of_the_network's_resistance_in_r²SCAN": {"100 °C": "0%", "400 °C": "0%"}, "sets_the_barrier_in": ["HISS"]}], "long-range_barrier_eV": {"r²SCAN": 1.16, "HSE06": 1.15, "DD-PBE0": 1.16, "HISS": 1.2, "HSE06, relaxed": 1.17}, "its_range_across_methods": {"eV": 0.05, "percent_of_their_mean": 4}, "that_barrier_plus_the_lowest_site's_formation_energy_eV": {"r²SCAN": -0.39, "HSE06": -0.28, "DD-PBE0": 0.02, "HISS": 0.07, "HSE06, relaxed": -0.24}, "level_(+1/−1)_between_the_lowest_forms,_with_H⁻_alone_at_−1,_from_the_conduction_edge_eV": {"r²SCAN": 1.27, "HSE06": 1.15, "DD-PBE0": 0.85, "HISS": 0.8, "HSE06, relaxed": 1.12}, "that_level_with_the_lower_of_H⁻_and_a_hydroxyl_beside_two_trapped_electrons_eV": {"r²SCAN": 1.09, "HSE06": 0.95, "DD-PBE0": 0.65, "HISS": 0.68, "HSE06, relaxed": 0.91}, "methods_agree_on_that_one's_sign": true, "note_on_it": "In r²SCAN it rests on a shallow trap, whose electrons the band may take in a larger cell.", "diffusivity": {"100 °C": {"log10_of_D_in_cm²/s": {"r²SCAN": -16.5, "HSE06": -16.8, "DD-PBE0": -16.8, "HISS": -17.0, "HSE06, relaxed": -17.0}, "range_in_decades": 0.5, "log10_of_D_at_the_edge": "the same", "proton's_over_deuteron's_in_r²SCAN": 1.8}, "200 °C": {"log10_of_D_in_cm²/s": {"r²SCAN": -13.3, "HSE06": -13.5, "DD-PBE0": -13.6, "HISS": -13.8, "HSE06, relaxed": -13.7}, "range_in_decades": 0.5, "log10_of_D_at_the_edge": "the same", "proton's_over_deuteron's_in_r²SCAN": 1.8}, "300 °C": {"log10_of_D_in_cm²/s": {"r²SCAN": -11.2, "HSE06": -11.4, "DD-PBE0": -11.4, "HISS": -11.7, "HSE06, relaxed": -11.6}, "range_in_decades": 0.5, "log10_of_D_at_the_edge": "the same", "proton's_over_deuteron's_in_r²SCAN": 1.7}, "400 °C": {"log10_of_D_in_cm²/s": {"r²SCAN": -9.8, "HSE06": -10.0, "DD-PBE0": -10.0, "HISS": -10.2, "HSE06, relaxed": -10.1}, "range_in_decades": 0.4, "log10_of_D_at_the_edge": "the same", "proton's_over_deuteron's_in_r²SCAN": 1.6}}, "Arrhenius_fit_of_D": {"activation_energy_eV": {"r²SCAN": 1.11, "HSE06": 1.13, "DD-PBE0": 1.14, "HISS": 1.13, "HSE06, relaxed": 1.15}, "log10_of_D0_in_cm²/s": {"r²SCAN": -1.4, "HSE06": -1.5, "DD-PBE0": -1.5, "HISS": -1.7, "HSE06, relaxed": -1.5}}, "notes": ["The defect was undone at 64 minima of charge +1, and the film gained under 0.05 eV at each.", "At 1 of the converged sites and tops the run in relaxed HSE06 failed or moved away, so the HSE06 single point stands in, plus the others' mean change on relaxing."], "run_times": ["rough r²SCAN relaxations of a search, in our DFT code, 3 runs (162 atoms): 22 to 106 s each on 8 vCPUs (AMD EPYC).", "rough r²SCAN searches for saddles, from guesses or nudged elastic bands, with their descents, in our DFT code, 120 runs (163 atoms): 33 to 128 s each on one H200.", "rough r²SCAN relaxations of a search, in our DFT code, 67 runs (162 atoms): 7 to 19 s each on one H200.", "rough r²SCAN nudged elastic bands with twice the images, and their saddles and descents, in our DFT code (163 atoms): 91 s on one H200.", "rough r²SCAN searches for saddles, from guesses or nudged elastic bands, with their descents, in our DFT code, 16 runs (163 atoms): 88 to 441 s each on 8 vCPUs (AMD EPYC).", "r²SCAN relaxation and single point, in our DFT code, 3 runs (163 atoms): 13 to 19 s each on one H200.", "single points in HSE06, DD-PBE0, HISS, with the search for lower states, in our DFT code, 15 runs (163 atoms): 35 to 64 s each on one H200.", "HSE06 relaxation and single point, in our DFT code, 3 runs (163 atoms): 19 to 30 s each on one H200.", "the whole cell's rough r²SCAN force constants, by finite differences, in our DFT code, 15 runs (163 atoms): 116 to 164 s each on one H200.", "r²SCAN saddle search and single point, in our DFT code, 12 runs (163 atoms): 12 to 19 s each on one H200.", "HSE06 saddle search and single point, in our DFT code, 11 runs (163 atoms): 28 to 39 s each on one H200.", "the molecule H₂ in each method, in our DFT code (2 atoms): 56 s on one H200.", "r²SCAN saddle search and single point, in our DFT code, 2 runs (163 atoms): 302 to 305 s each on 8 vCPUs (AMD EPYC).", "single points in HSE06, DD-PBE0, HISS, with the search for lower states, in our DFT code, 2 runs (163 atoms): 44 to 57 s each on one H100.", "HSE06 saddle search and single point, in our DFT code, 2 runs (163 atoms): 29 to 34 s each on one H100.", "the whole cell's rough r²SCAN force constants, by finite differences, in our DFT code, 2 runs (163 atoms): 157 to 170 s each on one H100."]}